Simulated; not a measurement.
{"formula": "InSb2Se4Br", "space_group": "C2/m", "property": "an insulator's quasiparticle gap, as photoemission measures it", "method": {"name": "G₀W₀, starting from the crystal as relaxed in r²SCAN+rVV10", "program": "dft", "settings": {"start": "r²SCAN"}, "as_run": ["G₀W₀ from r²SCAN, by the DFT code, on the structure that r²SCAN+rVV10 relaxed in the DFT code, with the screening's full dependence on frequency and without spin–orbit coupling or phonons."], "by_quantity": ["band gap, least direct gap: G₀W₀ from r²SCAN"], "in_general": "One step of many-body perturbation theory corrects a starting functional's band edges for screened exchange and correlation. Excitons, phonons and spin–orbit coupling, which usually lower absorption edges, are left out. Started from r²SCAN it averaged 0.1 eV above 24 simple solids' measured gaps, and started from HSE06 0.3, scattering by 0.2. From r²SCAN, shallow filled d levels left gaps too narrow, by 1.4 eV in CuCl and 0.5 in ZnO, probably partly because our basis is incomplete. The DFT code calculates the quasiparticle levels. Our own scripts extrapolate them in plane waves and k-points, interpolate the corrections onto the crystal's denser bands, and for heavy atoms may estimate spin–orbit coupling from its effect in r²SCAN."}, "notes": ["G₀W₀ from r²SCAN, by the DFT code, on the structure that r²SCAN+rVV10 relaxed in the DFT code, with the screening's full dependence on frequency and without spin–orbit coupling or phonons."], "caution": "Some of these results are doubtful; see the notes after them.", "values": {"band_gap_by_G₀W₀_from_r²SCAN_in_eV": 1.7, "least_direct_gap_by_G₀W₀_from_r²SCAN_in_eV": 1.79, "excess_of_the_least_direct_gap_over_the_band_gap_by_G₀W₀_from_r²SCAN_in_eV": 0.09}, "structure": {"cell": {"a": 20.929, "b": 4.005, "c": 12.056, "beta": 118.65}, "sites": [["In", "4i", 0.1636, 0, 0.4394], ["Sb", "4i", 0.2038, 0, 0.0933], ["Sb", "4i", 0.4523, 0, 0.2222], ["Se", "4i", 0.0381, 0, 0.2162], ["Se", "4i", 0.1798, 0, 0.8594], ["Se", "4i", 0.2877, 0, 0.6556], ["Se", "4i", 0.4015, 0, 0.9768], ["Br", "4i", 0.395, 0, 0.4669]], "relaxed_in": "r²SCAN+rVV10", "starting_structure": "a measured one from the Crystallography Open Database"}, "notes_on_the_results": {"notes": ["Band gap by G₀W₀: 1.70 eV, indirect, from a point near k = (0.5, 0, 0.11) to a point near k = (0.67, 0, −0.5). At their nearest, the two edges' k-points lie 0.26 Å⁻¹ apart. The least direct gap is 1.79 eV, at a point near k = (0.52, 0, 0.04). Here k is in the reciprocal axes of the conventional cell.", "In r²SCAN without rVV10, G₀W₀'s two edge states lie 1.30 eV apart. With bare exact exchange in place of r²SCAN's exchange and correlation they would lie 6.0 eV apart, so screening takes back 4.3 eV. The quasiparticles' weights Z are 0.76 at the top and 0.78 at the bottom.", "Convergence: 15 k-points, with the screening and the empty bands cut off at 100 eV, give an unconverged 1.61 eV. Extrapolating the mesh, from 3 and 15 points, changes that by −0.03 eV. Extrapolating the basis, by runs with harder PAW files and cutoffs of up to 260 eV on a coarser mesh, and by a remainder that is fitted to higher cutoffs in small cells, changes it by +0.12 eV. An edge lies between the mesh's points, where the correction is interpolated. The numerical error is about ±0.07 eV, mostly from the basis.", "Spin–orbit coupling narrows r²SCAN's gap by 0.07 eV, and with its effect on each edge G₀W₀ would give about 1.64 eV."], "on_the_method": {"caveats": ["An edge lies between the mesh's points, where the correction is interpolated. The numerical error is about ±0.07 eV, mostly from the basis."], "uncertainty_of_the_calculation": {"band gap": "0.07 eV"}}}, "run_times": {"this_calculation": ["G₀W₀@r²SCAN quasiparticle energies with their ground state, 2 runs (16 atoms, 3 k-points): 18 s (1,121 bands, 100 eV screening cutoff) and 71 s (1,227 bands, 105 eV screening cutoff) on 4 vCPUs.", "G₀W₀@r²SCAN quasiparticle energies with their ground state, 2 runs (16 atoms): 29 s (15 k-points, 1,121 bands, 100 eV screening cutoff) and 56 s (3 k-points, 2,278 bands, 165 eV screening cutoff) on 16 vCPUs.", "G₀W₀@r²SCAN quasiparticle energies with their ground state (16 atoms, 3 k-points, 4,365 bands, 260 eV screening cutoff): 1.7 min on 60 vCPUs (AMD EPYC).", "r²SCAN+rVV10 single point with band energies, 2 runs (16 atoms, 24 k-points): 15 s (bands at 3 k-points) and 16 s (bands at 4 k-points) on 4 vCPUs (Intel Xeon).", "r²SCAN single point (16 atoms, 24 k-points): 8 s on 4 vCPUs (AMD EPYC).", "r²SCAN single point (16 atoms, 81 k-points): 7 s on 16 vCPUs (AMD EPYC).", "r²SCAN single point with band energies, 2 runs (16 atoms, 24 k-points): 10 s (bands at 65 k-points) and 12 s (bands at 33 k-points) on 16 vCPUs.", "r²SCAN single point with band energies (16 atoms, 24 k-points, bands at 3 k-points): 15 s on 4 vCPUs (Intel Xeon).", "r²SCAN+SOC single point with band energies (16 atoms, 24 k-points, with a search for the band edges over many further k-points): 31 s on 16 vCPUs (AMD EPYC).", "Together these used 2.5 vCPU-hours."]}}